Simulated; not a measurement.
{"formula": "LaFeO2(O2)", "space_group": "P-1", "property": "phonon spectrum", "method": {"name": "harmonic phonons by finite displacements in r²SCAN+U", "program": "Our DFT code for the forces and phonopy 4.13 for the interpolation, with our own scripts for the force constants and sums", "known_error": "In our tests of r²SCAN, 11 of 136 crystals with a measured structure had an imaginary mode, and in 7 crystals whose lowest mode was at 20i to 73i cm⁻¹, VASP's lay within 9 cm⁻¹ of it."}, "notes": ["The force constants are from frozen waves at 8 distinct wavevectors, on a superlattice that is at least 7 Å across.", "The LO–TO splitting is from Born charges and ε∞ found by perturbation theory in our DFT code with PBEsol+U, on the crystal as relaxed in PBEsol+U, with a U of 3.5 eV on Fe, so the longitudinal modes and the highest frequency are less sure than the rest.", "The zone's boundary is listed only where a wave doubles the cell.", "The dispersion's lines are in the reciprocal axes of the conventional cell, and run from Γ up to the wave that doubles the primitive cell. A point with * is interpolated, which is least sure for the lowest branches, and can make a real mode imaginary. At ζ = 0 the longitudinal modes have their shift for that direction. On a superlattice under 10 Å across, a low mode with * can be off by half or more, as one was in our test of HfVGe.", "A negative frequency is an imaginary one.", "Wavevectors q are in the reciprocal axes of the conventional cell.", "The remaining notes are on the crystal's structure and ground state.", "In our tests on oxides, the gap in r²SCAN with a U missed measured ones by 0.5 eV on average, and was about as often too wide as too narrow.", "r²SCAN+U can choose the wrong magnetic order, or give one to a crystal that really has none."], "caution": "Some of these results are doubtful; see the notes after them.", "structure": {"cell": {"a": 3.875, "b": 4.012, "c": 5.809, "alpha": 73.46, "beta": 76.09, "gamma": 65.32}, "sites": [["La", "1a", 0, 0, 0], ["Fe", "1h", 0.5, 0.5, 0.5], ["O", "2i", 0.0115, 0.1627, 0.5276], ["O", "2i", 0.3793, 0.3915, 0.8301]], "relaxed_in": "r²SCAN+U (U = 2.5 eV on Fe)", "starting_structure": "a calculated one from the Alexandria database"}, "values": {"has_imaginary_modes": true, "most_imaginary_frequency_cm-1": -98, "most_imaginary_at": "q = (1/2, 0, 0)", "highest_frequency_cm-1": 850, "optical_frequencies_at_gamma_cm-1": [103, 129, 201, 252, 259, 290, 327, 352, 365, 423, 504, 508, 553, 643, 837], "frequencies_at_zone_boundary_cm-1": {"q = (1/2, 0, 0)": [-98, 83, 111, 143, 176, 191, 200, 263, 290, 320, 382, 391, 457, 458, 573, 593, 610, 850], "q = (1/2, 0, 1/2)": [-94, 76, 90, 129, 160, 220, 222, 250, 273, 312, 363, 415, 432, 488, 569, 601, 604, 849], "q = (1/2, 1/2, 0)": [52, 90, 108, 148, 164, 192, 236, 257, 332, 361, 371, 382, 454, 501, 518, 594, 603, 817], "q = (0, 0, 1/2)": [57, 72, 97, 127, 144, 196, 213, 246, 285, 339, 366, 400, 401, 505, 507, 641, 729, 836], "q = (0, 1/2, 1/2)": [73, 85, 126, 150, 206, 220, 235, 247, 324, 330, 360, 400, 433, 451, 582, 597, 610, 833], "q = (1/2, 1/2, 1/2)": [80, 101, 113, 146, 186, 201, 224, 249, 324, 345, 377, 403, 443, 500, 522, 598, 599, 816], "q = (0, 1/2, 0)": [93, 101, 134, 158, 182, 182, 235, 289, 299, 347, 374, 392, 438, 448, 579, 592, 612, 834]}, "dispersion_cm-1": {"(ζ, 0, 0)": {"ζ = 0": [0, 0, 0, 103, 160, 202, 252, 259, 299, 327, 357, 407, 423, 508, 537, 604, 643, 837], "ζ = 1/8*": [27, 39, 68, 103, 167, 200, 238, 255, 300, 320, 359, 405, 427, 504, 545, 603, 637, 839], "ζ = 1/4*": [28, 73, 85, 133, 168, 198, 226, 238, 294, 316, 365, 402, 434, 493, 559, 602, 623, 844], "ζ = 3/8*": [-71, 81, 102, 143, 179, 192, 202, 251, 294, 315, 375, 396, 443, 476, 570, 599, 610, 849], "ζ = 1/2": [-98, 83, 111, 143, 176, 191, 200, 263, 290, 320, 382, 391, 457, 458, 573, 593, 610, 850]}, "(0, ζ, 0)": {"ζ = 0": [0, 0, 0, 114, 144, 202, 252, 283, 318, 327, 353, 389, 423, 508, 536, 583, 643, 837], "ζ = 1/8*": [36, 40, 67, 123, 155, 201, 237, 282, 314, 330, 355, 393, 423, 502, 543, 584, 639, 837], "ζ = 1/4*": [67, 71, 114, 137, 182, 200, 217, 275, 306, 339, 360, 398, 422, 486, 558, 588, 629, 836], "ζ = 3/8*": [89, 92, 129, 155, 183, 187, 232, 279, 301, 345, 369, 396, 428, 465, 572, 592, 617, 835], "ζ = 1/2": [93, 101, 134, 158, 182, 182, 235, 289, 299, 347, 374, 392, 438, 448, 579, 592, 612, 834]}, "(0, 0, ζ)": {"ζ = 0": [0, 0, 0, 103, 129, 238, 252, 273, 290, 327, 354, 365, 423, 505, 508, 643, 710, 837], "ζ = 1/8*": [19, 26, 48, 102, 129, 234, 243, 272, 289, 329, 355, 370, 422, 505, 508, 642, 713, 837], "ζ = 1/4*": [37, 49, 93, 101, 128, 220, 230, 264, 286, 334, 358, 381, 417, 506, 507, 641, 720, 837], "ζ = 3/8*": [51, 65, 99, 127, 129, 203, 219, 252, 286, 338, 363, 391, 409, 505, 507, 641, 727, 837], "ζ = 1/2": [57, 72, 97, 127, 144, 196, 213, 246, 285, 339, 366, 400, 401, 505, 507, 641, 729, 836]}}, "density_of_states": {"bin_width_cm-1": 50, "percent_of_modes": [1, 9, 11, 10, 9, 7, 6, 10, 8, 5, 3, 7, 6, 1, 0, 0, 6, 0], "percent_imaginary": 0.7}, "mean_frequency_cm-1": null, "zero_point_energy_meV_per_atom": null, "vibrational_entropy_J_per_K_mol_atoms": null, "isochoric_heat_capacity_J_per_K_mol_atoms": null}, "ground_state": {"method": "r²SCAN+U", "program": "our DFT code", "energy_above_hull_meV_per_atom": 234, "magnetic_order": "antiferromagnetic"}, "notes_on_the_results": {"notes": ["There are imaginary modes at 2 of the 8 wavevectors that were calculated. The lowest calculated mode is 98i cm⁻¹ at q = (1/2, 0, 0). It has 99% of its kinetic energy on O, and moves the atoms mostly along b. O moves furthest. So the crystal would distort at 0 K, unless zero-point motion prevents it. Heat can make such a structure stable, which harmonic phonons can't show.", "The optical frequencies at Γ are without the shift of the longitudinal modes, which takes none above the highest.", "The sums over the modes don't count as values, since they need every mode to be real. With every imaginary mode, which is 0.7% of all, taken as a real one of the same size, the sums over the zone give a mean frequency of 343 cm⁻¹, a zero-point energy of 63.9 meV per atom, and at 298 K an entropy of 21.1 and a heat capacity of 19.4 J/(K·mol of atoms). The lowest gap in the spectrum runs from 729 to 816 cm⁻¹.", "The forces are those of its calculated antiferromagnetic order at 0 K.", "The remaining notes are on the crystal's structure and ground state.", "Started from a learned potential's guess instead, DFT relaxes the crystal into another form, with space group C2/m and 12.84 Å³ per atom, which is 32 meV per atom lower, and which the energy above the hull doesn't count."]}, "run_times": {"this_property": ["Our DFT code, r²SCAN+U single point, 97 runs (spin-polarised): from 9 s (12 atoms, 192 k-points) to 51 s (24 atoms, 96 k-points) on 16 vCPUs (AMD EPYC), summing to 48 min.", "Our DFT code, PBEsol+U single point, 4 runs (12 atoms, spin-polarised): from 7 s (40 k-points, light settings) to 12 s (60 k-points) on 4 vCPUs (AMD EPYC), summing to 40 s.", "Our DFT code, PBEsol+U single point (12 atoms, 270 k-points, spin-polarised): 14 s on 16 vCPUs (AMD EPYC).", "Our DFT code, PBEsol+U search for the lowest filling of the orbitals, 2 runs (12 atoms, spin-polarised, light settings): 10 s (24 k-points) and 23 s (16 k-points) on 4 vCPUs (AMD EPYC).", "Our DFT code, PBEsol+U relaxation (12 atoms, 60 k-points, spin-polarised, 7 steps): 14 s on 16 vCPUs (AMD EPYC).", "Our DFT code, PBEsol+U single point with band energies, 2 runs (12 atoms, 270 k-points, spin-polarised): 14 s (bands at 23 k-points) and 28 s (bands at 236 k-points) on 16 vCPUs (AMD EPYC).", "Our DFT code, PBEsol+U DFPT permittivity and Born charges with their ground state (12 atoms, 112 k-points, further k-points of its own for the field's response, spin-polarised): 52 s on 16 vCPUs (AMD EPYC).", "phonopy, phonon spectrum and thermal properties from given force constants (6 atoms): 4 s on 4 vCPUs (AMD EPYC).", "phonopy, phonon density of states from given force constants (6 atoms): 2 s on 4 vCPUs (AMD EPYC).", "phonopy, phonon dispersion from given force constants (6 atoms): 2 s on 4 vCPUs (AMD EPYC).", "Together these used 13 vCPU-hours."]}}